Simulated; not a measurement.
{"formula": "LiNdTi2O6", "space_group": "Pmc2_1", "property": "refractive index and optical absorption", "method": {"name": "r²SCAN by independent particles, moved to HSE06's gap, without excitons, local fields, phonons or spin–orbit coupling", "program": "our DFT code"}, "notes": ["The 4f electrons of Nd are held in the core, so every transition from or to them is missing, and the real crystal can absorb light below these onsets.", "The onsets share the error of HSE06's gap. In our tests on 35 oxides of early transition metals to which it gave over 4 eV, HSE06's gap was always wider than the measured one, mostly an edge of absorption, by 1.0 eV on average.", "Coordinates of k are in the reciprocal axes of the conventional cell.", "The remaining notes are on the crystal's structure and ground state.", "Nd is calculated as trivalent, with its 4f electrons held in the core, so their moment and levels are left out. Its PAW file is pslibrary's, regenerated with an added f projector that was set by agreement with VASP.", "The gap in r²SCAN is usually too narrow, but the 4f levels that are left out, above all Pr's and Tb's, can really lie inside a wide gap, and make the real one narrower still."], "structure": {"cell": {"a": 7.62, "b": 5.329, "c": 5.54}, "sites": [["Li", "2a", 0, 0.2106, 0], ["Nd", "2b", 0.5, 0.2354, 0.0782], ["Ti", "4c", 0.2332, 0.2619, 0.6006], ["O", "2a", 0, 0.1521, 0.6319], ["O", "2b", 0.5, 0.3257, 0.647], ["O", "4c", 0.2135, 0.4439, 0.9342], ["O", "4c", 0.2976, 0.0398, 0.3548]], "relaxed_in": "r²SCAN", "starting_structure": "a calculated one from the Materials Project"}, "values": {"refractive_index_at_long_wavelengths": 2.17, "electronic_permittivity": 4.71, "refractive_index_at_589_nm": 2.23, "refractive_index_at_589_nm_by_polarisation": {"along a": 2.22, "along b": 2.29, "along c": 2.19}, "birefringence_at_long_wavelengths": 0.088, "birefringence_at_589_nm": 0.097, "abbe_number": 26, "onset_of_direct_absorption_at_1_per_μm_eV": 4.84, "onset_above_band_gap_eV": 0.12, "onset_of_direct_absorption_at_10_per_μm_eV": 4.99, "direct_absorption_at_589_nm_per_μm": 0, "efficiency_of_an_ideal_solar_cell_0.5_μm_thick_by_direct_absorption_percent": 0.0}, "ground_state": {"method": "r²SCAN", "program": "our DFT code", "energy_above_hull_meV_per_atom": 13, "magnetic_order_without_4f_moments": "none"}, "notes_on_the_results": {"notes": ["Every transition is moved up by 1.21 eV, which makes the least direct gap 4.81 eV, as in HSE06. The band gap in HSE06 is 4.72 eV, and without phonons nothing is absorbed between the two.", "The transition across r²SCAN's least direct gap, at a point near k = (0, 0.14, 0.14), is weak: its Kane energy 2|p|²/m is 0.04 eV, as a mean over polarisations (0.12 along a, 0.00 along b and 0.00 along c). The first transition at that point whose mean Kane energy is 1 eV or more lies 1.02 eV higher.", "The polarisations' onsets lie close together: their spread, from where one reaches 1 per μm to where all do, is 0.05 eV.", "Up to 12 eV, the mean ε₂, smoothed, has peaks of 8.4 at 6.2 eV and 5.3 at 9.9 eV."], "on_the_method": {"known_error": "We have no test with 4f electrons held in the core, and in our tests on 54 other crystals with direct gaps over 1.2 eV, it missed the refractive index measured below the gap by 3% on average."}}, "run_times": {"this_property": ["Our DFT code, HSE06 single point with band energies (20 atoms, 24 k-points, bands at 9 k-points): 2.1 min on 16 vCPUs (AMD EPYC).", "Our DFT code, r²SCAN single point with independent-particle optics, 2 runs (20 atoms, 72 k-points): 38 s (1 k-point for the optics, 63 empty bands) and 5.1 min (83 empty bands) on 4 vCPUs (AMD EPYC).", "Together these used 57 vCPU-minutes."]}}